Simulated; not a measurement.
{"formula": "WAl6", "space_group": "Cmcm", "property": "orbital make-up of the electronic states", "method": {"name": "r²SCAN, with Löwdin's projections of the states", "program": "our DFT code", "known_error": "In our tests on 61 crystals, our DFT code and VASP agreed within 0.05 eV on a centre and 1 point on a share nine times in ten, but another choice of orbitals often changes a share by 10 to 60% of itself, and typically moves a centre by 0.1 eV, or by 0.3 for an early metal's d and 0.7 for a metal's p."}, "notes": ["Our DFT code projects the states on free atoms' orbitals, made orthogonal by Löwdin's method, and our own script averages over energy, so counts and shares are approximate.", "A shell's centre is the mean energy of the middle 80% of its filled states, over all its element's atoms, and its marks are the means around their 10% and 90% points. Its count includes its share of the bonds, so a formally empty shell has one too.", "Energies are from the Fermi level, and states are counted down to −17 eV. A shell may have gaps between its marks, so its centre is a mean and needn't be a level. Weight in a distant band can pull a mark far out, and the centre too.", "Densities of states are of both spins, and are converged to about 5%, except beside narrow peaks and in dips. Those at the Fermi level are averaged over about 0.1 eV, so beside a steep edge they take in its tail.", "The rest of the states lies in shells that aren't named, such as most elements' outer s, or in no orbital, as between the atoms. Most metals' empty p shells aren't projected on, so their neighbours' counts and shares take in part of that weight.", "These states are calculated without spin–orbit coupling, which would split W 5d."], "structure": {"cell": {"a": 7.669, "b": 6.763, "c": 9.029}, "sites": [["W", "4c", 0, 0.0484, 0.25], ["Al", "8e", 0.1735, 0, 0], ["Al", "8f", 0, 0.3763, 0.1044], ["Al", "8g", 0.18, 0.7131, 0.25]], "relaxed_in": "r²SCAN", "starting_structure": "a calculated one from the Alexandria database"}, "values": {"filled_shells": {"W 5d": {"electrons_per_atom": 5.7, "centre_eV": -2.1, "lower_mark_eV": -4.8, "upper_mark_eV": -0.4}, "Al 3p": {"electrons_per_atom": 2.0, "centre_eV": -3.8, "lower_mark_eV": -8.1, "upper_mark_eV": -0.7}}, "states_at_the_fermi_level_per_eV_per_atom": 0.36, "mean_states_per_eV_per_atom_in_ranges_from_the_fermi_level": {"−1.5 to 0 eV": 0.49, "−0.3 to 0 eV": 0.46, "0 to 0.3 eV": 0.33, "0 to 1.5 eV": 0.28}, "shares_at_the_fermi_level_percent": {"Al 3p": 49, "W 5d": 34, "the rest": 16}, "states_at_the_fermi_level_per_eV_per_atom_of_its_element": {"W 5d": 0.88, "Al 3p": 0.21}}, "ground_state": {"method": "r²SCAN", "program": "our DFT code", "energy_above_hull_meV_per_atom": 125, "magnetic_order": "none"}, "notes_on_the_results": {"notes": ["Within 1.5 eV of the Fermi level the density of states, per eV and atom and averaged over about 0.1 eV, is highest (0.62) at the lower end of that range. Within 1.5 eV of the Fermi level it is lowest (0.18) at +0.45 eV."]}, "run_times": {"this_property": ["Our DFT code, r²SCAN single point with density of states (14 atoms, 196 k-points, 1,352-point k-mesh for the density of states): 13 s on 16 vCPUs (AMD EPYC)."]}}